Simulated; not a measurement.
{"formula": "KMo(SO4)2", "space_group": "P-3", "property": "magnetic ordering temperature, exchange couplings and magnons", "method": {"name": "r²SCAN+U (U = 2.7 eV on Mo) fit to collinear orders' energies, with a classical Monte Carlo", "program": "The DFT code and UppASD 6.0.2", "known_error": "On oxides and fluorides with a U it was mostly too low, and came within a quarter of the measured ordering temperature for 7 of 9 in our first test but only 1 of 11 in a second, where it gave 0.1 to 2 times the measured one, and it was far too high for a ferromagnetic iodide."}, "notes": ["These values belong to the calculated collinear order, which may well not be the real one, and another order would have others.", "The couplings are from the energies of collinear orders, with the relaxed crystal held. 6 runs were made, in cells of up to 24 atoms. The k-meshes have 36 points.", "The Curie–Weiss temperature is much rougher than an ordering temperature, and can have the wrong sign where couplings compete.", "A coupling's neighbours are the number of such pairs that an atom of its first site has, on average.", "With the same couplings, quantum spins S would have mean-field and Curie–Weiss temperatures (S + 1)/S times as large as these classical ones.", "With a U the couplings and magnons may still be too strong. Classical spins order too low, which can hide that in the temperature.", "The remaining notes are on the crystal's structure and ground state.", "The gap in r²SCAN+U may be too narrow, but a U on Mo or W can also open a gap in a crystal that is really a metal.", "r²SCAN+U can choose the wrong magnetic order, or give one to a crystal that really has none."], "caution": "Some of these results are doubtful; see the notes after them.", "values": {"curie_temperature_K": 5.0, "mean_field_temperature_K": 10, "curie_weiss_temperature_K": 10, "model_keeps_the_order": true, "magnon_bandwidth_meV": 2.7, "mean_spins_with_what_they_induce_μB": {"Mo": 3.0}, "chief_couplings": [{"pair": "Mo–Mo", "distance_Å": 4.88, "neighbours": 6, "J_meV": 0.45}]}, "structure": {"cell": {"a": 4.876, "c": 8.154}, "sites": [["K", "1a", 0, 0, 0], ["Mo", "1b", 0, 0, 0.5], ["S", "2d", "1/3", "2/3", 0.2771], ["O", "2d", "1/3", "2/3", 0.0995], ["O", "6g", 0.0603, 0.3672, 0.3395]], "relaxed_in": "r²SCAN+U (U = 2.7 eV on Mo)", "starting_structure": "a calculated one from the Alexandria database"}, "ground_state": {"method": "r²SCAN+U", "program": "dft", "energy_above_hull_meV_per_atom": 0, "magnetic_order": "ferromagnetic", "kind_of_order_is_decided_in_this_method": false}, "notes_on_the_results": {"notes": ["They are fitted to E = −Σ J e·e over pairs of unit vectors, so a positive J favours parallel spins. There are 2 couplings, out to 8.2 Å, which take in those of longer bonds. Of the couplings, 1 is too small to tell from none, and taken as none. The fit misses the energies by 0.00 meV per spin, where those energies span 1.8 meV per spin.", "All of one atom's couplings add up to: Mo +2.69 meV.", "In the model this order is stable against every small turn, so no spiral, canting or other order lies lower.", "In one direction its order has next to no stiffness, since its layers or chains are hardly coupled or since couplings cancel, and a lone layer or chain of such spins never quite orders. So the Monte Carlo's figure is only an estimate: the temperature at which the order spreads across the finite sample that was simulated, or across one of its layers. Whether and where the real crystal orders would depend on its anisotropy and on quantum fluctuations, which are left out.", "The magnons are from linear spin-wave theory without anisotropy, and some spins twist almost freely, at least in one direction, so no stiffness is given for the long waves.", "The remaining notes are on the crystal's structure and ground state.", "The magnetic order is undecided, since the lowest states are too close to rank with confidence."]}, "run_times": {"this_property": ["r²SCAN+U single point, 4 runs (24 atoms, 36 k-points, spin-polarised): 10 to 19 s each on 16 vCPUs (Intel Xeon), summing to 53 s.", "r²SCAN+U single point, 2 runs (24 atoms, 36 k-points, spin-polarised): 17 to 25 s each on 4 vCPUs (Intel Xeon).", "UppASD, classical Heisenberg Monte Carlo temperature scan with the model's ground state and spin waves (1 spin and 3 couplings per cell, supercells of some thousands of spins): 25 s on 16 vCPUs (AMD EPYC).", "Together these used 24 vCPU-minutes."]}}